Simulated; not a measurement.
{"formula": "YPdPtAl", "space_group": "P6_3mc", "property": "optical response and colour of a metal", "method": {"name": "r²SCAN", "program": "dft", "known_error": "In our tests on 21 metals, its reflectance near 633 nm missed the measured one by 4 percentage points in the median, but by 19 to 28 in copper, TiN and AuAl₂, and in an earlier test by 38 in VN."}, "notes": ["The spectrum is that of independent particles, without local fields or spin–orbit coupling. The free electrons' damping isn't calculated, but taken as 0.1 eV. The transitions between bands are smeared by 0.1 eV, and their lifetimes, which would smooth peaks and dips, are left out.", "A reflectance is a flat surface's at normal incidence, and the colour is that of its mirror reflection in daylight. They and ε are means over polarisations. The film is free-standing and has that mean ε, and the sunlight is AM1.5G. The sphere is far smaller than the wavelength, and a value for a range is a mean over photon energy. The dip is the lowest clear local minimum from 390 to 750 nm, and its place is only rough.", "The lowest plasmon is taken as the first energy at which ε₁ rises through zero with an ε₂ under 2, or under 5 if that zero is sharp. The strongest peak of energy loss can lie far higher. Over 8 eV ε₁ often grazes zero, so the plasmon can be many eV wide, and another zero could have counted. Its energy hasn't been tested against measurement."], "values": {"unscreened_plasma_energy_of_free_electrons_eV": 4.75, "least_unscreened_plasma_energy_over_polarisations_eV": 4.02, "polarisation_of_plasmon_and_onset": "across c", "lowest_plasmon_eV": 13.02, "interband_onset_eV": null, "reflectance_percent": {"450 nm": 39, "550 nm": 47, "633 nm": 64, "650 nm": 65}, "permittivity_at_633_nm": {"ε1": -6.4, "ε2": 9.7}, "dip_in_reflectance": {"wavelength_nm": 490, "reflectance_percent": 37}, "interband_ε2": {"0.5 eV": 107, "0.75 eV": 50, "1 eV": 28, "1.25 eV": 22, "1.5 eV": 15, "2 eV": 9.0, "3 eV": 10, "5 eV": 5.9}, "plasmonic_quality_−ε1/ε2_at_633_nm": 0.66, "colour_CIELAB": {"L*": 76, "a*": 11, "b*": 13, "C*": 16}, "sunlight_absorbed_by_an_opaque_piece_percent": 37, "daylight_through_a_10_nm_film_percent": 46, "width_of_hyperbolic_range_eV": 0.0, "absorption_of_a_small_sphere_in_water_um2_per_um3": {"400 to 700 nm": 25, "700 to 1350 nm": 4.8}, "mean_interband_ε2_from_800_to_2500_nm": 39}, "structure": {"cell": {"a": 4.325, "c": 9.22}, "sites": [["Y", "2b", "1/3", "2/3", 0], ["Pd", "2b", "1/3", "2/3", 0.3302], ["Pt", "2b", "1/3", "2/3", 0.6704], ["Al", "2a", 0, 0, 0.2404]], "relaxed_in": "r²SCAN", "starting_structure": "a calculated one from the Open Quantum Materials Database"}, "ground_state": {"method": "r²SCAN", "program": "dft", "energy_above_hull_meV_per_atom": 12, "magnetic_order": "none"}, "notes_on_the_results": {"notes": ["The free electrons' plasma energy is 4.75 eV (5.1 across c and 4.0 along c). The plasmon is given for light polarised across c, where the crystal conducts best. That polarisation's ε₁ first rises through zero at 2.49 eV, but with an ε₂ of 6.8 that is too damped to count as a plasmon. The lowest zero that is sharp, or has little loss, is the plasmon at 13.02 eV.", "Up to 8 eV, the mean ε₂ of the transitions between bands has local peaks of 11 at 3.1 eV and 7.8 at 5.6 eV. For light polarised across c, the ε₂ of the transitions between bands is already over 1 at 0.3 eV, the lowest energy that is looked at, so no onset is given. A clear window, in which it stays under 1 just above the plasmon, is looked for only where the plasmon lies under 5 eV.", "At 633 nm, by axis, ε is −8.9 + 6.9i across c and −1.3 + 15i along c. Depending on the polarisation, it reflects 70% across c and 51% along c, a contrast of 19 points.", "Between 0.5 and 5 eV, a small sphere of it in water absorbs with its most prominent peak at 2.25 eV, where its cross-section for each volume is 33 μm² per μm³ and ε is −3.2 + 6.1i for the polarisation that absorbs most. By 5 eV that cross-section has risen further, to 57. The sphere's plasmon needs ε₁ near −3.5 and a small ε₂.", "From 5.63 eV to 7.77 eV, ε₁ is negative for one polarisation and positive for another, and that is the widest of several such stretches. But to count as hyperbolic it has to be larger in size than ε₂ in both, and no such range is 0.05 eV wide. Within that stretch it comes nearest at 5.96 eV, where ε is −1.8 + 6.2i across c and 1.3 + 5.3i along c."]}, "run_times": {"this_property": ["r²SCAN single point with independent-particle optics (8 atoms, 500 k-points, 126 bands, k·p interpolation between the k-points): 79 s on 4 vCPUs (AMD EPYC)."]}}